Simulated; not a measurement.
{"formula": "BaPd2Ge2", "space_group": "Cmcm", "property": "plasma frequency and Fermi velocity", "method": {"name": "r²SCAN", "program": "The DFT code and BoltzTraP2 26.3.1", "known_error": "In our tests on 28 metals, its plasma frequencies missed the measured ones by 13% in the median and were mostly too high, most of all in the magnets Fe and FeSn, at 1.7 and 2.6 times the measured."}, "notes": ["BoltzTraP2 interpolated the bands from 2759 irreducible k-points. The sums over the Fermi surface are at 300 K, without spin–orbit coupling. The plasma frequency is Drude's, unscreened. All electrons are taken to have one mean free path λ, which isn't calculated. Correlations that make electrons heavier are left out."], "values": {"plasma_frequency_eV": 3.15, "rms_fermi_velocity_1e5_m_per_s": 5.57, "resistivity_times_mean_free_path_1e-16_ohm_m2": 29.0, "lowest_plasma_frequency_eV": 2.79, "highest_plasma_frequency_eV": 3.37, "resistivity_times_mean_free_path_along_best_axis_1e-16_ohm_m2": 26.9, "resistivity_times_mean_free_path_along_worst_axis_1e-16_ohm_m2": 32.2}, "structure": {"cell": {"a": 7.092, "b": 5.805, "c": 11.305}, "sites": [["Ba", "4c", 0, 0.2112, 0.25], ["Pd", "8e", 0.2025, 0, 0], ["Ge", "8f", 0, 0.3113, 0.578]], "relaxed_in": "r²SCAN", "starting_structure": "a calculated one from the Alexandria database"}, "ground_state": {"method": "r²SCAN", "program": "dft", "energy_above_hull_meV_per_atom": 0, "magnetic_order": "none"}, "notes_on_the_results": {"notes": ["The plasma frequency is 3.37 eV along c, 3.27 along b and 2.79 along a, with a root mean square of 3.15. On their own k-mesh, these sums have 0.29 states per eV and atom at the Fermi level.", "The resistivity times λ is 26.9 × 10⁻¹⁶ Ω m² along c, 28.3 along b and 32.2 along a, with a harmonic mean of 29.0."]}, "run_times": {"this_property": ["r²SCAN single point with band energies, 11 runs (10 atoms, 216 k-points): from 12 s (bands at 75 k-points) to 35 s (bands at 1,055 k-points) on 16 vCPUs (AMD EPYC), summing to 4.8 min.", "BoltzTraP2, band interpolation and Boltzmann transport, 5 runs (10 atoms, 8 bands): from 5 s (75 irreducible k-points) to 49 s (2,759 irreducible k-points) on 4 vCPUs (AMD EPYC), summing to 73 s.", "Together these used 82 vCPU-minutes."]}}